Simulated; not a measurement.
{"formula": "ThOTe", "space_group": "P4/nmm", "property": "relaxed structure and ground state", "method": {"name": "PBE", "program": "dft", "in_general": "The crystal is relaxed with density functional theory in a plane-wave PAW code, using PBE, a GGA functional, with spin. DFT starts from a learned potential's guess (PET-MAD or PET-OMat) where that lies near the starting structure, and from the starting structure too where the guess goes far. A few collinear magnetic orders are tried wherever a moment survives, and the relaxation keeps the starting symmetry unless such an order lowers it. All this is at 0 K, for perfectly ordered crystals, without zero-point energy, spin–orbit coupling, a Hubbard U or long-range dispersion forces.", "caveats": ["Spin–orbit coupling, which is left out, may narrow or close this gap. In our tests on 257 tellurides, pooled over methods from PBE and r²SCAN to hybrids and G₀W₀, it took 0.2 eV off the gap in the median, and up to 0.6."]}, "notes": ["Thorium has no stable isotope, so this crystal is radioactive."], "caution": "Some of these results are doubtful; see the notes after them.", "structure": {"origin_choice": 2, "cell": {"a": 4.136, "c": 7.715}, "sites": [["Th", "2c", 0.25, 0.25, 0.1669], ["O", "2a", 0.75, 0.25, 0], ["Te", "2c", 0.25, 0.25, 0.6363]], "relaxed_in": "PBE", "starting_structure": "a measured one from the Crystallography Open Database", "before_relaxation": {"space_group": "P4/nmm", "origin_choice": 2, "cell": {"a": 4.128, "c": 7.558}, "sites": [["Th", "2c", 0.25, 0.25, 0.1708], ["O", "2a", 0.75, 0.25, 0], ["Te", "2c", 0.25, 0.25, 0.6348]]}}, "values": {"volume_Å3_per_atom": 21.99, "density_g_per_cm3": 9.45, "formation_energy_eV_per_atom": -2.609, "band_gap_eV": 0.27, "least_direct_gap_eV": 0.27, "magnetic_order": "none"}, "measured": ["Measured at an unlisted temperature: a = 4.128 Å and c = 7.558 Å (Beck and Dausch, Zeitschrift für anorganische und allgemeine Chemie 571, 162, 1989; COD 1539644). The relaxed volume is 2.5% larger. In the measured cell, the relaxed fractional coordinates put every atom within 0.03 Å of its measured place."], "notes_on_the_results": {"notes": ["Relaxed ThOTe: space group P4/nmm, 6 atoms in the primitive cell, 21.99 Å³ per atom, 9.45 g/cm³", "Neighbours: Th has 4 O at 2.44 Å and 5 Te (4 at 3.30 and 1 at 3.62 Å) [1 more Te at 4.09 Å]. O has 4 Th at 2.44 Å. Te has 5 Th (4 at 3.30 and 1 at 3.62 Å). The shortest Th–Th distance is 3.90 Å.", "DFT ends in this structure from the starting structure. From a learned potential's guess it ends in another form, which isn't clearly lower.", "Formation energy: −2.609 eV per atom, from fcc Th (space group Fm-3m), O₂ molecules and trigonal Te (space group P3_121).", "Magnetism: no moments survive from a start with parallel spins.", "Band gap (PBE): 0.27 eV, direct, at Γ. Spin–orbit coupling, which is left out, may narrow or close this gap. In our tests on 257 tellurides, pooled over methods from PBE and r²SCAN to hybrids and G₀W₀, it took 0.2 eV off the gap in the median, and up to 0.6."]}, "run_times": {"this_calculation": ["PBE single point, 8 runs (6 atoms): from 4 s (100 k-points, spin-polarised, light settings) to 10 s (512 k-points) on 4 vCPUs (AMD EPYC), summing to 48 s.", "PBE relaxation, 5 runs (6 atoms): from 6 s (128 k-points, 2 steps) to 31 s (128 k-points, 9 steps) on 4 vCPUs (AMD EPYC), summing to 65 s.", "PBE single point with band energies, 2 runs (6 atoms, 192 k-points): 4 s (bands at 3 k-points) and 6 s (bands at 108 k-points) on 4 vCPUs (AMD EPYC).", "Together these used 8.2 vCPU-minutes."]}}